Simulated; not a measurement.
{"formula": "FeGe3", "space_group": "P-1", "property": "electric field gradients and quadrupole couplings", "method": {"name": "r²SCAN", "program": "dft", "known_error": "In our tests on 74 crystals, none a known magnet or with a U, 83 quadrupole couplings lay typically 10% from the measured ones, but small ones can be far off, and in four salts with nearly degenerate d orbitals Fe's Mössbauer splittings were mostly 1.6 to 3 times too large."}, "notes": ["The gradients are for atoms at rest. Vzz is the tensor's principal value of largest size. A coupling is the size of eQVzz/h, for the isotope's tabulated quadrupole moment Q (Stone, IAEA, INDC(NDS)-0833, 2021). A site's number counts its element's sites in the structure's order.", "The gradients are those of the magnetic state, whose order, uneven filling of the orbitals or slight distortion can give a site a gradient or an asymmetry that the structure's symmetry forbids. Where it makes a site's atoms differ, the largest is given. An NQR line leaves out the hyperfine field of that order, which would split it.", "The remaining notes are on the crystal's structure and ground state.", "r²SCAN puts the magnetic metals Cr, Fe and Co too low in energy beside many of their compounds, so one that has been made can seem unstable, most of all where that element is among its competing phases.", "r²SCAN can give a metal moments that are too large, or that the real one lacks, and can choose the wrong order."], "caution": "Some of these results are doubtful; see the notes after them.", "structure": {"cell": {"a": 4.669, "b": 4.696, "c": 6.341, "alpha": 83.57, "beta": 69.07, "gamma": 77.72}, "sites": [["Fe", "2i", 0.0258, 0.1053, 0.1797], ["Ge", "2i", 0.1462, 0.3629, 0.7851], ["Ge", "2i", 0.2779, 0.8314, 0.4294], ["Ge", "2i", 0.4645, 0.7647, 0.9118]], "relaxed_in": "r²SCAN", "starting_structure": "a calculated one from the Alexandria database"}, "values": {"sites": {"Fe": {"Vzz_1e21_V_per_m2": 2.47, "asymmetry": 0.57}, "Ge1": {"Vzz_1e21_V_per_m2": -10.2, "asymmetry": 0.5, "Vzz_axis": "at 26° to its shortest bond (to Fe)", "isotope": "73Ge", "quadrupole_coupling_size_MHz": 48.2, "highest_NQR_line_MHz": 7.86}, "Ge2": {"Vzz_1e21_V_per_m2": 20.5, "asymmetry": 0.26, "Vzz_axis": "at 89° to its shortest bond (to Fe)", "isotope": "73Ge", "quadrupole_coupling_size_MHz": 97.0, "highest_NQR_line_MHz": 16.1}, "Ge3": {"Vzz_1e21_V_per_m2": -9.82, "asymmetry": 0.74, "Vzz_axis": "at 20° to its shortest bond (to Fe)", "isotope": "73Ge", "quadrupole_coupling_size_MHz": 46.5, "highest_NQR_line_MHz": 7.41}}}, "ground_state": {"method": "r²SCAN", "program": "dft", "energy_above_hull_meV_per_atom": 277, "magnetic_order": "antiferromagnetic"}, "notes_on_the_results": {"notes": ["By Löwdin's projections, Ge1's p orbital along the axis of Vzz holds 0.98 electrons, and the two across it 0.82 each on average; Ge2's p orbital along the axis of Vzz holds 0.68 electrons, and the two across it 0.94 each on average; Ge3's p orbital along the axis of Vzz holds 0.99 electrons, and the two across it 0.82 each on average. These counts move charge from anions to cations, so they compare only between sites with like neighbours, and to about 0.03 electron. In our tests such counts followed large changes of a gradient, but not always those of about 10%.", "At Fe, a coarser mesh of k-points may change the gradient by up to a quarter, or by 0.04 × 10²¹ V/m² where it is small.", "The remaining notes are on the crystal's structure and ground state.", "Against the structure on which the magnetic orders were first compared, the lowest one's relaxation strains the crystal by up to 1.5%."]}, "run_times": {"this_property": ["r²SCAN single point with electric field gradients, 2 runs (16 atoms, spin-polarised): 3.2 min (384 k-points) and 4.4 min (832 k-points) on 16 vCPUs (AMD EPYC).", "r²SCAN single point (16 atoms, 432 k-points, spin-polarised): 3.5 min on 16 vCPUs (AMD EPYC).", "Together these used 3.0 vCPU-hours."]}}